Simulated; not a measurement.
{"formula": "Zn3TeSe2", "space_group": "Cc", "property": "Seebeck coefficient against doping and temperature", "of": {"carriers": "electrons"}, "method": {"name": "Boltzmann equation at a constant relaxation time, on r²SCAN's bands with spin–orbit coupling and without rVV10", "program": "The DFT code and BoltzTraP2 26.3.1"}, "notes": ["BoltzTraP2 interpolated the bands from 211 k-points that symmetry leaves distinct, and misses further points near the edges by about 1 meV.", "Each mass is that of one parabolic band with as many electrons and the same conductivity or Seebeck coefficient.", "The values without an axis are for grains of all orientations side by side. In so low a symmetry the axes are the conductivity's principal ones, which are found anew at each doping and temperature.", "While one sign of carrier conducts, the coefficient depends on how the relaxation time changes with energy, and not on its length. The second set of values has scattering in proportion to the density of states, which in doped crystals missed measurements by more, nearly always falling short, and sometimes had the wrong sign.", "The highest power factor is sought among the dopings of 10¹⁷ to 10²¹ per cm³ that give the coefficient the carriers' own sign, and leave the Fermi level within 0.5 eV of the gap.", "Doping only moves the Fermi level in the static crystal's bands, which is crude at 10²¹ per cm³. Phonon drag and polarons are left out, and whether the crystal can be so doped or so heated isn't calculated.", "The remaining notes are on the crystal's structure and ground state.", "The gap in r²SCAN+rVV10 is typically 20 to 30% too narrow, by our tests.", "With spin–orbit coupling a gap in r²SCAN+rVV10 is usually too narrow, so it needn't be nearer the real one than the gap without."], "caution": "Some of these results are doubtful; see the notes after them.", "values": {"net_doping_per_cm3": [1e+18, 1e+19, 1e+20, 1e+21], "seebeck_coefficient_microvolt_per_K": {"300 K": [-229, -79, -22, null], "600 K": [-318, -142, -44, null], "900 K": [-375, -190, -69, null]}, "seebeck_coefficient_with_scattering_by_density_of_states_microvolt_per_K": {"300 K": [-180, -46, -4, null], "600 K": [-262, -93, -8, null], "900 K": [-313, -131, -14, null]}, "seebeck_coefficient_by_axis_microvolt_per_K": {"best conducting": {"300 K": [-229, -79, -22, null], "600 K": [-318, -142, -45, null], "900 K": [-375, -190, -71, null]}, "second": {"300 K": [-229, -79, -22, null], "600 K": [-318, -142, -44, null], "900 K": [-375, -190, -68, null]}, "third": {"300 K": [-229, -79, -22, null], "600 K": [-318, -142, -43, null], "900 K": [-374, -189, -67, null]}}, "conductivity_over_relaxation_time_1e18_per_ohm_m_s": {"300 K": [0.22, 2.0, 13, null], "600 K": [0.2, 1.9, 13, null], "900 K": [0.18, 1.7, 13, null]}, "conductivity_over_relaxation_time_by_axis_1e18_per_ohm_m_s": {"best conducting": {"300 K": [0.22, 2.0, 13, null], "600 K": [0.2, 1.9, 13, null], "900 K": [0.19, 1.8, 13, null]}, "second": {"300 K": [0.22, 2.0, 13, null], "600 K": [0.2, 1.9, 13, null], "900 K": [0.18, 1.7, 13, null]}, "third": {"300 K": [0.21, 2.0, 13, null], "600 K": [0.2, 1.9, 13, null], "900 K": [0.18, 1.7, 12, null]}}, "undoped_seebeck_coefficient_microvolt_per_K": {"900 K": -617}, "undoped_seebeck_coefficient_with_scattering_by_density_of_states_microvolt_per_K": {"900 K": -899}, "undoped_seebeck_coefficient_by_axis_microvolt_per_K": {"best conducting": {"900 K": -539}, "second": {"900 K": -648}, "third": {"900 K": -669}}, "undoped_conductivity_over_relaxation_time_1e18_per_ohm_m_s": {"900 K": 0.00019}, "undoped_conductivity_over_relaxation_time_by_axis_1e18_per_ohm_m_s": {"best conducting": {"900 K": 0.0002}, "second": {"900 K": 0.00019}, "third": {"900 K": 0.00018}}, "undoped_carriers_of_each_sign_per_cm3": {"900 K": 860000000000000.0}, "fermi_level_above_the_conduction_band_bottom_eV": {"300 K": [0.01, 0.12, 0.48, null], "600 K": [-0.06, 0.1, 0.47, null], "900 K": [-0.14, 0.07, 0.46, null]}, "conductivity_mass_in_electron_masses": {"300 K": [0.13, 0.14, 0.21, null], "600 K": [0.14, 0.15, 0.22, null], "900 K": [0.15, 0.16, 0.22, null]}, "seebeck_mass_in_electron_masses": {"300 K": [0.12, 0.13, 0.16, null], "600 K": [0.13, 0.13, 0.16, null], "900 K": [0.13, 0.14, 0.17, null]}, "highest_power_factor_over_relaxation_time_1e10_W_per_m_K2_s": {"300 K": 1.4, "600 K": 3.8, "900 K": 6.8}, "doping_at_that_power_factor_per_cm3": {"300 K": 4e+18, "600 K": 1e+19, "900 K": 2e+19}, "seebeck_coefficient_at_that_power_factor_microvolt_per_K": {"300 K": -136, "600 K": -135, "900 K": -136}, "gap_of_these_bands_eV": 1.61}, "structure": {"cell": {"a": 7.088, "b": 12.278, "c": 7.086, "beta": 109.43}, "sites": [["Zn", "4a", 0, 0.0824, 0], ["Zn", "4a", 0.0215, 0.2409, 0.5016], ["Zn", "4a", 0.0264, 0.4066, 0.0202], ["Te", "4a", 0.3911, 0.0853, 0.1315], ["Se", "4a", 0.39, 0.2541, 0.6326], ["Se", "4a", 0.3912, 0.4172, 0.1319]], "relaxed_in": "r²SCAN+rVV10", "starting_structure": "a calculated one from the Alexandria database"}, "ground_state": {"method": "r²SCAN+rVV10", "program": "dft", "energy_above_hull_meV_per_atom": 14, "magnetic_order": "none"}, "notes_on_the_results": {"notes": ["The bands have a gap of 1.61 eV, against a gap of 1.77 eV without spin–orbit coupling.", "Within 0.3 eV of their bottom, the conduction bands have minima at Γ (one valley).", "The undoped values hang on the gap, and the coefficient above all on the assumption that electrons and holes have the same relaxation time. At 900 K they hold only for a perfect crystal, since a real one's defects can outnumber so few carriers. At 900 K the coefficient can be tens of μV/K off, since the sums count no state over 18 kT from the Fermi level. At 300 and 600 K the gap is too wide for the sums to give them.", "A null Seebeck coefficient at one doping is where the Fermi level would lie over 0.5 eV beyond the gap, which wasn't calculated."], "on_the_method": {"known_error": "In our only tests with gaps over 1 eV in r²SCAN, on three oxides and TiCoSb, whose gaps reach 2.2 eV, it fell short of all 14 measured coefficients, typically by a third."}}, "run_times": {"this_property": ["r²SCAN single point (12 atoms, 36 k-points): 19 s on 4 vCPUs (Intel Xeon Platinum 8259CL).", "r²SCAN single point (12 atoms, 135 k-points): 13 s on 16 vCPUs (Intel Xeon).", "r²SCAN single point with band energies (12 atoms, 36 k-points, bands at 64 k-points): 9 s on 16 vCPUs (AMD EPYC).", "r²SCAN single point with band energies (12 atoms, 36 k-points, bands at 5 k-points): 10 s on 4 vCPUs (AMD EPYC).", "r²SCAN+SOC single point with band energies, 4 runs (12 atoms, 36 k-points): from 28 s (bands at 14 k-points) to 2.1 min (bands at 111 k-points) on 16 vCPUs (AMD EPYC), summing to 4.5 min.", "BoltzTraP2, band interpolation and Boltzmann transport (12 atoms, 14 bands, 211 irreducible k-points): 15 s on 4 vCPUs (Intel Xeon).", "BoltzTraP2, band interpolation and search for valleys (12 atoms, 14 bands, 211 irreducible k-points): 10 s on 4 vCPUs (Intel Xeon).", "Together these used 81 vCPU-minutes."]}}